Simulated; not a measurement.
{"series": "Guests making the same hops into vacancies of amorphous Ti₄₇N₃₃O₂₀, in which only the guest changes", "guest": "Mg", "host": "amorphous Ti₄₇N₃₃O₂₀", "what": "One Mg atom on a site of Ti, hopping into a vacancy of that site's element beside it. A real glass needn't diffuse by vacancies, which can close up, above all when it's warm.", "method": "Plane-wave PAW DFT in our DFT code, in neutral cells at the host's own lattice, with a Gaussian smearing of 0.1 eV and no vibrational terms. r²SCAN relaxed the atoms to about 0.025 eV/Å, and ran climbing-image elastic bands to 0.06, at the one k-point (¼, ¼, ¼) and without the program's default test that a top has only one unstable direction. Its energies are single points with a search for lower electronic states, on a shifted 2×2×2 mesh, with a smooth cutoff centred on 540 eV, and are extrapolated to no smearing. PBEsol and RPBE have the same structures, scaled to the host's volume in that functional, with no relaxation or search of their own, so a very low barrier can come out negative. They start from r²SCAN's state, or for a foreign guest from V to Ni afresh, with a moment on it.", "search": "The learned potential PET-MAD-S 1.6 tried 24 random vacancies, each with up to three of its nearest like atoms. 20 stayed open at both ends of a hop with a barrier, and each took its easiest such hop. r²SCAN ran 12 of them for the host's own atom, and these are among those that it confirmed. So they aren't a fair sample of all its sites, and probably favour that atom over a guest. A guest starts from that atom's band. The potential also relaxed three bowed paths for it, and r²SCAN ran the lowest that went another way, if that was about as low. Other neighbours' hops, and the vacancy's way back round the guest, weren't tried.", "definitions": "The substitution energy is that of exchanging a host atom for the guest, with both elements as reservoirs. It and the binding count from any lower state to which the host relaxed once its atom was put back (host_settled_by_eV). A vacancy's formation energy is against its own element too. The binding is positive where the guest makes the vacancy cheaper to form. The barrier is the path's top over its start. The activation over the host's own atom is the guest's barrier, less that atom's on the same hop and less the binding. An element's reference is its crystal, relaxed in each functional: hexagonal close-packed Mg; hexagonal close-packed Ti. A rate is (kT/h) exp(−barrier/kT), with that prefactor assumed, for a guest that is already at the start. It ignores the hop back, and so is no rate of diffusion. Neighbours lie within 0.45 Å of the sum of the two covalent radii. Charges and volumes are Bader's, and are null where the program warned of unstable basins at or beside the guest, and for Be, whose charges proved erratic. Moments are Hirshfeld's, and in a host that is otherwise no magnet a small one on the cell alone may be an artefact. atoms_near lists those within 3.6 Å of the guest, by their x, y and z from it in Å. band is at the one k-point, and gives each image's distance of the guest from its start in Å, and its energy in eV. Of the other bands, an unfinished one was usually stopped as too high, so its top is no saddle, and one to no well ends under 0.05 eV below its top. band's_warnings are the program's own codes. estimated_change_at_a_relaxed_volume_eV comes from the pressures and the bulk modulus, and isn't included in any value.", "lab_check": "This sort of host hasn't been checked. In metallic glasses, changes between guests in the main method's mean activation over the host's own atom missed those in measured activation energies of diffusion by 105% of their size.", "known_errors": "Sites differ, and one guest's barriers in one host scatter by a median 60% of their mean. A missed path leaves a barrier too high. Twice as many bowed paths from another seed moved 48 barriers by a mean of 0.000 eV (0.0% of their mean size). Going from the one k-point to the mesh moved 1309 barriers of voids and vacancies by a mean of 0.05 eV (5% of their mean size), and a 3×3×3 mesh then moved 16 voids' barriers by a mean of 0.02 eV (1% of their mean size). VASP's r²SCAN, on the same structures, differed from 23 barriers by a mean of 0.005 eV (0.5% of their mean size). The test of a top's order left 13 voids' barriers unchanged, 12 of them in metallic glasses. Three more, in trial cells of nitrides, gave no comparison, as the repeat found a lower start. No larger cell was tried.", "the_host": {"cells": "3 periodic cells with no surface, chosen from four or five for a low energy and no strong Bragg peak, though so small a cell can be partly ordered or demixed. Learned potentials quenched them from the melt (NEP89, under 1 GPa, at about 400 K/ps; PET-MAD-S 1.6 at about 700 K/ps), with springs to keep hot anions from pairing. The learned PET-MAD-S 1.6 annealed each briefly and kept whichever of 400 or more local disturbances, swaps of unlike atoms among them, lowered it, and r²SCAN relaxed it to about zero stress. Such a glass can still settle further, and a deposited film can be more porous, less pure or crystalline.", "atoms_in_a_cell": {"N": 40, "O": 24, "Ti": 56}, "in_r²SCAN_without_spin": {"density_g_cm3": 4.66, "one_cell's_rough_bulk_modulus_GPa": 180, "states_at_the_Fermi_level_per_eV_and_atom": 0.39, "mean_Bader_charges_e": {"N": -1.72, "O": -1.32, "Ti": 1.79}}}, "over_the_hops": {"on_Ti_sites": {"substitution_energy_eV": {"count": 4, "mean": {"r²SCAN": 1.47, "PBEsol": 1.73, "RPBE": 1.43}, "r²SCAN's_range": [1.07, 1.9], "r²SCAN's_standard_error": 0.17, "methods'_agreement_beyond_0.05_eV": {"on_each_member's_sign": {"agree": 4, "disagree": 0}, "on_each_pair's_order": {"agree": 6, "disagree": 0}}}, "binding_to_the_vacancy_eV": {"count": 3, "mean": {"r²SCAN": 0.11, "PBEsol": 0.12, "RPBE": 0.11}, "r²SCAN's_range": [0.04, 0.25], "r²SCAN's_standard_error": 0.07, "methods'_agreement_beyond_0.05_eV": {"on_each_member's_sign": {"agree": 1, "disagree": 0, "too_close_to_tell": 2}, "on_each_pair's_order": {"agree": 2, "disagree": 0, "too_close_to_tell": 1}}}, "barrier_eV": {"count": 4, "mean": {"r²SCAN": 0.24, "PBEsol": 0.26, "RPBE": 0.27}, "r²SCAN's_range": [0.17, 0.29], "r²SCAN's_standard_error": 0.03, "methods'_agreement_beyond_0.05_eV": {"on_each_member's_sign": {"agree": 4, "disagree": 0}, "on_each_pair's_order": {"agree": 0, "disagree": 1, "too_close_to_tell": 5}}}, "activation_over_the_host's_own_atom_eV": {"count": 3, "mean": {"r²SCAN": -0.73, "PBEsol": -0.78, "RPBE": -0.72}, "r²SCAN's_range": [-1.02, -0.47], "r²SCAN's_standard_error": 0.16, "methods'_agreement_beyond_0.05_eV": {"on_each_member's_sign": {"agree": 3, "disagree": 0}, "on_each_pair's_order": {"agree": 3, "disagree": 0}}}}}, "hops": [{"hop": 1, "cell": 1, "between_sites_of": "Ti", "no_binding": "The guest's places with and without the vacancy are 1.5 Å apart, so the difference between two sites might count as binding.", "doubts": ["At the start, the guest lies over 1 Å from its place in the hop of the host's own atom.", "Some of these results are doubtful; see the notes after them."], "barrier_eV": {"r²SCAN": 0.29, "PBEsol": 0.23, "RPBE": 0.29}, "end_over_start_eV": {"r²SCAN": 0.25, "PBEsol": 0.18, "RPBE": 0.33}, "substitution_energy_eV": {"r²SCAN": 1.07, "PBEsol": 1.26, "RPBE": 1.04}, "barrier_of_the_host's_own_atom_eV": {"r²SCAN": 1.15, "PBEsol": 1.36, "RPBE": 1.15}, "vacancy's_formation_energy_with_no_guest_eV": {"r²SCAN": 2.46, "PBEsol": 2.42, "RPBE": 1.74}, "log10_of_the_hop's_rate_per_s": {"100 °C": {"r²SCAN": 9.0, "PBEsol": 9.8, "RPBE": 8.9, "spread": 0.9}, "400 °C": {"r²SCAN": 11.0, "PBEsol": 11.4, "RPBE": 10.9, "spread": 0.5}}, "in_r²SCAN": {"with_no_vacancy": {"distance_from_the_site_Å": 0.2, "neighbours": {"N": {"count": 3, "shortest_Å": 2.1, "mean_Å": 2.18}, "O": {"count": 2, "shortest_Å": 2.01, "mean_Å": 2.07}, "Ti": {"count": 8, "shortest_Å": 2.9, "mean_Å": 3.08}}, "charge_e": 1.73, "volume_Å³": 5.0, "moment_μB": 0.0, "cell's_moment_μB": 1.5}, "at_the_start": {"neighbours": {"N": {"count": 1, "shortest_Å": 2.04, "mean_Å": 2.04}, "O": {"count": 3, "shortest_Å": 1.95, "mean_Å": 1.97}, "Ti": {"count": 5, "shortest_Å": 2.9, "mean_Å": 3.1}}, "charge_e": 1.75, "volume_Å³": 5.3, "moment_μB": 0.0, "cell's_moment_μB": 0.5, "atoms_near": "O 1.20 1.22 0.94; O -1.27 1.46 -0.32; O 0.26 -1.74 0.95; N -0.62 -0.94 -1.71; O 2.58 -0.25 -0.96; Ti -2.06 0.72 -1.91; Ti -0.01 -2.77 -0.98; Ti 0.01 2.49 1.79; N -0.37 0.82 3.02; O 2.79 -0.77 1.52; Ti 1.63 0.52 2.81; N -1.94 -2.66 -0.19; Ti 3.14 0.95 0.54; N -3.18 -0.36 1.57"}, "at_the_top": {"neighbours": {"N": {"count": 1, "shortest_Å": 2.07, "mean_Å": 2.07}, "O": {"count": 3, "shortest_Å": 1.93, "mean_Å": 2.02}, "Ti": {"count": 5, "shortest_Å": 2.83, "mean_Å": 3.12}}, "charge_e": 1.75, "volume_Å³": 5.4, "moment_μB": 0.0, "cell's_moment_μB": 0.7, "atoms_near": "O 0.71 0.70 1.66; O -1.69 1.02 0.36; N -1.11 -1.47 -0.94; O 1.98 -0.76 -0.23; O 0.51 2.27 -1.47; Ti -2.58 0.16 -1.15; O -0.25 -2.36 1.75; Ti 2.67 0.40 1.35; Ti -0.57 1.87 2.48; Ti -0.52 -3.21 -0.14; Ti -0.79 -1.48 -2.89; N 2.75 1.99 0.16; O 2.26 -1.34 2.26; Ti 2.74 -1.20 -1.90; Ti -0.55 1.88 -3.02"}, "moving_most_across_the_top": "the guest", "at_the_end": {"neighbours": {"N": {"count": 1, "shortest_Å": 2.2, "mean_Å": 2.2}, "O": {"count": 4, "shortest_Å": 1.97, "mean_Å": 2.11}, "Ti": {"count": 6, "shortest_Å": 2.8, "mean_Å": 3.11}}, "charge_e": 1.75, "volume_Å³": 5.2, "moment_μB": 0.0, "cell's_moment_μB": 0.1}, "jump_Å": 1.54, "neighbours_left_behind": 3, "other_atoms_that_moved_over_1_Å": [], "band": [[0.0, 0.0], [0.3, 0.01], [0.5, 0.07], [1.0, 0.25], [1.1, 0.25], [1.3, 0.23], [1.4, 0.21], [1.5, 0.2]], "moved_with_spin": false, "rise_in_the_cell's_pressure_from_start_to_top_GPa": -0.37, "estimated_change_at_a_relaxed_volume_eV": {"barrier": 0.01}}, "notes_on_the_results": {"doubts": ["The end lies under 0.05 eV below the top, on the band or in the single points, so the guest may fall straight back."]}}, {"hop": 2, "cell": 1, "between_sites_of": "Ti", "barrier_eV": {"r²SCAN": 0.28, "PBEsol": 0.33, "RPBE": 0.3}, "end_over_start_eV": {"r²SCAN": -1.18, "PBEsol": -1.12, "RPBE": -0.99}, "substitution_energy_eV": {"r²SCAN": 1.42, "PBEsol": 1.69, "RPBE": 1.38}, "binding_to_the_vacancy_eV": {"r²SCAN": 0.04, "PBEsol": 0.03, "RPBE": 0.04}, "activation_over_the_host's_own_atom_eV": {"r²SCAN": -0.47, "PBEsol": -0.51, "RPBE": -0.49}, "barrier_of_the_host's_own_atom_eV": {"r²SCAN": 0.71, "PBEsol": 0.8, "RPBE": 0.75}, "vacancy's_formation_energy_with_no_guest_eV": {"r²SCAN": 2.74, "PBEsol": 3.13, "RPBE": 2.19}, "log10_of_the_hop's_rate_per_s": {"100 °C": {"r²SCAN": 9.1, "PBEsol": 8.4, "RPBE": 8.9, "spread": 0.7}, "400 °C": {"r²SCAN": 11.1, "PBEsol": 10.7, "RPBE": 10.9, "spread": 0.4}}, "in_r²SCAN": {"with_no_vacancy": {"distance_from_the_site_Å": 0.1, "neighbours": {"N": {"count": 6, "shortest_Å": 2.16, "mean_Å": 2.26}, "Ti": {"count": 12, "shortest_Å": 2.58, "mean_Å": 3.06}}, "charge_e": 1.71, "volume_Å³": 4.7, "moment_μB": 0.0, "cell's_moment_μB": 1.2}, "at_the_start": {"neighbours": {"N": {"count": 5, "shortest_Å": 2.08, "mean_Å": 2.19}, "Ti": {"count": 8, "shortest_Å": 2.77, "mean_Å": 3.01}}, "charge_e": 1.71, "volume_Å³": 4.9, "moment_μB": 0.0, "cell's_moment_μB": 1.1, "atoms_near": "N -0.03 -1.95 -0.72; N 1.85 0.19 -1.03; N -1.76 0.17 -1.25; N -0.10 2.22 0.28; N -1.47 0.00 1.83; N 1.90 0.22 1.87; Ti -2.11 -1.64 -0.72; Ti -1.43 2.02 -1.25; Ti 1.52 2.11 -1.17; Ti 0.23 -0.01 2.87; Ti 2.02 -1.96 -0.88; N 0.27 -2.07 2.32; Ti -1.53 2.00 1.89; Ti 3.26 0.21 0.29; Ti -0.06 -3.39 0.68; Ti 1.48 2.60 1.75; O -0.12 2.40 -2.54; Ti -1.77 -1.84 2.46; Ti 2.18 -2.04 1.91"}, "at_the_top": {"neighbours": {"N": {"count": 4, "shortest_Å": 2.01, "mean_Å": 2.09}, "Ti": {"count": 7, "shortest_Å": 2.68, "mean_Å": 3.03}}, "charge_e": 1.72, "volume_Å³": 5.0, "moment_μB": 0.0, "cell's_moment_μB": 1.0, "atoms_near": "N 1.95 -0.11 -0.46; N -0.11 -2.04 -0.21; N -1.91 0.11 -0.85; N -0.25 2.07 0.72; O 0.22 1.74 -1.90; Ti -1.41 2.00 -1.09; Ti -2.18 -1.71 -0.18; N -1.66 -0.16 2.32; Ti 1.95 -2.10 -0.35; Ti 1.46 2.53 -0.46; N 1.83 0.09 2.40; Ti 0.10 -0.15 3.28; Ti 3.21 0.06 0.81; Ti -1.60 1.85 2.25; N 0.24 -1.71 -3.14; N 0.17 -2.21 2.82; Ti 1.40 2.38 2.30"}, "moving_most_across_the_top": "the guest", "at_the_end": {"neighbours": {"N": {"count": 4, "shortest_Å": 2.03, "mean_Å": 2.11}, "O": {"count": 1, "shortest_Å": 2.01, "mean_Å": 2.01}, "Ti": {"count": 6, "shortest_Å": 2.84, "mean_Å": 2.92}}, "charge_e": 1.72, "volume_Å³": 4.8, "moment_μB": 0.0, "cell's_moment_μB": 0.8}, "jump_Å": 2.13, "neighbours_left_behind": 6, "other_atoms_that_moved_over_1_Å": [], "band": [[0.0, 0.0], [0.0, 0.04], [0.1, 0.17], [0.5, 0.21], [1.0, 0.08], [1.4, -0.26], [1.9, -0.84], [2.0, -1.03], [2.1, -1.22]], "moved_with_spin": false, "rise_in_the_cell's_pressure_from_start_to_top_GPa": -0.09, "estimated_change_at_a_relaxed_volume_eV": {"barrier": 0.0}}}, {"hop": 3, "cell": 2, "between_sites_of": "Ti", "barrier_eV": {"r²SCAN": 0.23, "PBEsol": 0.32, "RPBE": 0.23}, "end_over_start_eV": {"r²SCAN": -0.16, "PBEsol": 0.06, "RPBE": -0.11}, "substitution_energy_eV": {"r²SCAN": 1.52, "PBEsol": 1.78, "RPBE": 1.45}, "binding_to_the_vacancy_eV": {"r²SCAN": 0.04, "PBEsol": 0.1, "RPBE": 0.01}, "activation_over_the_host's_own_atom_eV": {"r²SCAN": -0.69, "PBEsol": -0.7, "RPBE": -0.62}, "barrier_of_the_host's_own_atom_eV": {"r²SCAN": 0.88, "PBEsol": 0.92, "RPBE": 0.84}, "vacancy's_formation_energy_with_no_guest_eV": {"r²SCAN": 2.26, "PBEsol": 2.71, "RPBE": 1.71}, "log10_of_the_hop's_rate_per_s": {"100 °C": {"r²SCAN": 9.7, "PBEsol": 8.6, "RPBE": 9.7, "spread": 1.1}, "400 °C": {"r²SCAN": 11.4, "PBEsol": 10.8, "RPBE": 11.4, "spread": 0.6}}, "in_r²SCAN": {"with_no_vacancy": {"distance_from_the_site_Å": 0.1, "neighbours": {"N": {"count": 4, "shortest_Å": 2.05, "mean_Å": 2.15}, "O": {"count": 1, "shortest_Å": 1.97, "mean_Å": 1.97}, "Ti": {"count": 10, "shortest_Å": 2.75, "mean_Å": 3.02}}, "charge_e": 1.7, "volume_Å³": 4.6, "moment_μB": 0.0}, "at_the_start": {"neighbours": {"N": {"count": 4, "shortest_Å": 2.03, "mean_Å": 2.12}, "O": {"count": 1, "shortest_Å": 2.09, "mean_Å": 2.09}, "Ti": {"count": 8, "shortest_Å": 2.78, "mean_Å": 3.05}}, "charge_e": 1.71, "volume_Å³": 4.8, "moment_μB": 0.0, "cell's_moment_μB": 0.5, "atoms_near": "N 0.92 1.30 -1.26; N -0.19 -0.70 1.92; O -0.86 -1.78 -0.69; N 2.04 -0.73 0.02; N -2.09 0.70 0.34; Ti 1.50 -1.74 1.57; Ti -1.68 0.53 2.18; Ti 1.95 -0.52 -2.02; Ti -2.68 -0.97 -0.59; N -1.77 0.13 -2.35; Ti -0.35 1.42 -2.71; Ti -0.62 -1.47 -2.80; Ti 0.14 3.26 -0.56; Ti -1.12 -2.76 1.73; Ti -2.73 1.65 -1.35; Ti 0.90 0.29 3.44"}, "at_the_top": {"neighbours": {"N": {"count": 3, "shortest_Å": 1.99, "mean_Å": 2.03}, "Ti": {"count": 7, "shortest_Å": 2.73, "mean_Å": 3.01}}, "charge_e": 1.68, "volume_Å³": 5.3, "moment_μB": 0.0, "cell's_moment_μB": 1.0, "atoms_near": "N 0.59 0.79 -1.72; N -0.61 -1.22 1.50; N 1.66 -1.21 -0.35; N -2.57 0.21 -0.08; Ti -2.10 0.02 1.74; Ti 1.07 -2.26 1.15; N 1.30 1.32 2.21; O -1.26 -2.33 -1.15; Ti -0.25 2.76 -0.91; Ti 1.52 -1.04 -2.35; Ti 0.50 -0.26 3.08; Ti -0.46 2.48 2.03; Ti -0.74 0.91 -3.12; Ti -2.96 -1.48 -1.01; O 1.71 2.96 -0.68; Ti 2.30 1.68 -2.10; N -2.17 -0.37 -2.78"}, "moving_most_across_the_top": "the guest", "at_the_end": {"neighbours": {"N": {"count": 4, "shortest_Å": 2.05, "mean_Å": 2.1}, "Ti": {"count": 8, "shortest_Å": 2.75, "mean_Å": 2.98}}, "charge_e": 1.67, "volume_Å³": 5.2, "moment_μB": 0.0}, "jump_Å": 1.49, "neighbours_left_behind": 6, "other_atoms_that_moved_over_1_Å": [], "band": [[0.0, 0.0], [0.3, 0.13], [0.8, 0.25], [1.1, 0.19], [1.4, 0.05], [1.5, -0.05], [1.5, -0.14]], "moved_with_spin": false, "rise_in_the_cell's_pressure_from_start_to_top_GPa": 0.06, "estimated_change_at_a_relaxed_volume_eV": {"barrier": 0.0}}}, {"hop": 4, "cell": 3, "between_sites_of": "Ti", "barrier_eV": {"r²SCAN": 0.17, "PBEsol": 0.18, "RPBE": 0.26}, "end_over_start_eV": {"r²SCAN": -1.02, "PBEsol": -0.87, "RPBE": -0.85}, "substitution_energy_eV": {"r²SCAN": 1.9, "PBEsol": 2.18, "RPBE": 1.83}, "binding_to_the_vacancy_eV": {"r²SCAN": 0.25, "PBEsol": 0.22, "RPBE": 0.27}, "activation_over_the_host's_own_atom_eV": {"r²SCAN": -1.02, "PBEsol": -1.14, "RPBE": -1.05}, "barrier_of_the_host's_own_atom_eV": {"r²SCAN": 0.94, "PBEsol": 1.1, "RPBE": 1.04}, "vacancy's_formation_energy_with_no_guest_eV": {"r²SCAN": 1.98, "PBEsol": 2.32, "RPBE": 1.37}, "log10_of_the_hop's_rate_per_s": {"100 °C": {"r²SCAN": 10.5, "PBEsol": 10.5, "RPBE": 9.3, "spread": 1.2}, "400 °C": {"r²SCAN": 11.8, "PBEsol": 11.8, "RPBE": 11.2, "spread": 0.6}}, "in_r²SCAN": {"with_no_vacancy": {"distance_from_the_site_Å": 0.1, "neighbours": {"N": {"count": 6, "shortest_Å": 2.01, "mean_Å": 2.19}, "Ti": {"count": 11, "shortest_Å": 2.61, "mean_Å": 2.99}}, "charge_e": 1.7, "volume_Å³": 4.4, "moment_μB": 0.0, "cell's_moment_μB": 0.7}, "at_the_start": {"neighbours": {"N": {"count": 5, "shortest_Å": 1.99, "mean_Å": 2.16}, "Ti": {"count": 8, "shortest_Å": 2.75, "mean_Å": 2.94}}, "charge_e": 1.71, "volume_Å³": 4.8, "moment_μB": 0.0, "cell's_moment_μB": 0.6, "atoms_near": "N 1.89 0.00 -0.63; N 0.18 -1.85 0.80; N -1.82 -0.06 -0.98; N -1.09 0.58 1.95; N 0.17 2.30 -0.75; N 1.37 1.61 1.63; Ti 2.09 -1.79 0.03; Ti -0.58 2.40 1.23; Ti -1.53 1.69 -1.67; Ti 2.04 1.98 -0.25; Ti -2.07 -2.04 -0.56; Ti -2.80 0.52 0.89; Ti -1.17 -1.43 2.34; O -2.29 2.32 0.20; Ti 0.56 0.76 3.29; N -2.77 -1.59 1.29; O -0.98 -2.58 -2.11; Ti 2.97 0.43 1.85; O -0.73 1.04 -3.33"}, "at_the_top": {"neighbours": {"N": {"count": 5, "shortest_Å": 1.99, "mean_Å": 2.16}, "Ti": {"count": 7, "shortest_Å": 2.75, "mean_Å": 2.87}}, "charge_e": 1.71, "volume_Å³": 4.9, "moment_μB": 0.0, "cell's_moment_μB": 0.0, "atoms_near": "N 1.97 0.01 -0.29; N -1.85 -0.07 -0.84; N -0.01 -1.95 0.61; N 0.17 2.24 -0.59; N -1.06 0.53 2.08; Ti 2.03 -1.83 0.31; Ti -1.56 1.73 -1.54; Ti -0.59 2.36 1.40; N 1.37 1.65 1.83; Ti 2.04 1.98 -0.04; Ti -1.92 -2.08 -0.34; Ti -2.79 0.48 1.04; Ti -1.10 -1.46 2.44; O -2.31 2.28 0.36; O -0.72 0.98 -3.15; O -1.05 -2.67 -2.02; N -2.75 -1.64 1.46; Ti 2.94 0.36 1.97; Ti 0.58 0.72 3.46"}, "moving_most_across_the_top": "N, 2.0 Å from the guest", "at_the_end": {"neighbours": {"N": {"count": 2, "shortest_Å": 2.06, "mean_Å": 2.12}, "O": {"count": 3, "shortest_Å": 2.01, "mean_Å": 2.06}, "Ti": {"count": 6, "shortest_Å": 2.86, "mean_Å": 3.02}}, "charge_e": 1.74, "volume_Å³": 4.8, "moment_μB": 0.0, "cell's_moment_μB": 0.9}, "jump_Å": 2.18, "neighbours_left_behind": 8, "other_atoms_that_moved_over_1_Å": [], "band": [[0.0, 0.0], [0.2, 0.13], [0.5, 0.06], [1.1, -0.27], [1.6, -0.69], [2.0, -1.03], [2.1, -1.07], [2.1, -0.9], [2.2, -0.99]], "band's_warnings": ["neb_end_point"], "moved_with_spin": false, "rise_in_the_cell's_pressure_from_start_to_top_GPa": -0.41, "estimated_change_at_a_relaxed_volume_eV": {"barrier": 0.01}}}], "run_times": ["r²SCAN relaxations and elastic bands in our DFT code, for a hop into a vacancy, 4 runs (119 atoms): 23 to 35 s each on one H200.", "searches for lower electronic states, and single points in r²SCAN, PBEsol and RPBE, in our DFT code, 7 runs (119 to 120 atoms): 40 to 218 s each on one H200.", "a search for paths on the learned potential PET-MAD-S 1.6, 4 runs (119 atoms): 433 to 626 s each on 4 vCPUs (AMD EPYC).", "r²SCAN relaxations and elastic bands in our DFT code, for a hop into a vacancy, 4 runs (119 atoms): 24 to 39 s each on one H100.", "searches for lower electronic states, and single points in r²SCAN, PBEsol and RPBE, in our DFT code, 8 runs (119 to 120 atoms): 43 to 278 s each on one H100.", "r²SCAN relaxations in our DFT code, of a guest on the host's site, 4 runs (120 atoms): 282 to 351 s each on 8 vCPUs (Intel Xeon).", "r²SCAN relaxation of an element's crystal in our DFT code, 2 runs (2 atoms): 9 to 15 s each on 8 vCPUs (AMD EPYC).", "PBEsol relaxation of an element's crystal in our DFT code, 2 runs (2 atoms): 7 to 12 s each on 8 vCPUs (AMD EPYC).", "RPBE relaxation of an element's crystal in our DFT code, 2 runs (2 atoms): 12 to 52 s each on 8 vCPUs (AMD EPYC, Intel Xeon)."]}